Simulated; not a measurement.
{"formula": "Sr2BiMnS5", "space_group": "Cmc2_1", "property": "band gap and magnetic moments under pressure", "method": {"name": "r²SCAN, from cells of slightly less and more volume with the shape and atoms relaxed, at 0 K", "program": "dft", "known_error": "In our tests of r²SCAN on nine mostly stiff crystals without moments, the gap's dE/d ln V was on average 1.0 eV from the measured one and its dE/dP 7 meV per GPa, though a soft crystal's error per GPa can be many times that, and those tests say nothing of a magnet's slopes."}, "notes": ["The slopes leave out spin–orbit coupling, which can change them.", "The remaining notes are on the crystal's structure and ground state.", "Without spin–orbit coupling, the gap in r²SCAN of a compound of Pb, Bi or Po can be far wider than the real one, as it is in PbTe and Bi₂Te₃.", "r²SCAN can choose the wrong magnetic order, or give one to a crystal that really has none."], "caution": "Some of these results are doubtful; see the notes after them.", "values": {"gap_slope_with_pressure_meV_per_GPa": -19.4, "gap_slope_with_log_volume_eV": 0.9, "least_direct_gap_slope_with_log_volume_eV": 0.88, "log_moment_slope_with_log_volume": 0.13, "hydrostatic_bulk_modulus_GPa": 46.2}, "structure": {"cell": {"a": 4.078, "b": 17.623, "c": 12.316}, "sites": [["Sr", "4a", 0, 0.1162, 0], ["Sr", "4a", 0, 0.1253, 0.3491], ["Bi", "4a", 0, 0.1978, 0.6526], ["Mn", "4a", 0, 0.4538, 0.2583], ["S", "4a", 0, 0.0152, 0.6784], ["S", "4a", 0, 0.2942, 1.0001], ["S", "4a", 0, 0.3278, 0.3187], ["S", "4a", 0, 0.3436, 0.6739], ["S", "4a", 0, 0.4948, 0.9222]], "relaxed_in": "r²SCAN", "starting_structure": "a calculated one from the Alexandria database"}, "ground_state": {"method": "r²SCAN", "program": "dft", "energy_above_hull_meV_per_atom": 50, "band_gap_eV": 0.19, "band_gap_with_spin_orbit_eV": 0.18, "magnetic_order": "antiferromagnetic"}, "notes_on_the_results": {"notes": ["With 1% less and more volume (steps of 0.01 in ln V), and the shape and atoms relaxed, in the same magnetic order, the pressure changes by +0.47 and −0.45 GPa, which is a bulk modulus of 46.2 GPa. Each 1% of volume changes a by 0.18%, b by 0.45% and c by 0.37%.", "The r²SCAN gap changes by −9 meV when squeezed and by +9 meV when stretched, so dE/d ln V is 0.90 eV and dE/dP is −19.4 meV per GPa.", "The least direct gap changes by −9 meV when squeezed and by +9 meV when stretched, so its dE/d ln V is 0.88 eV and its dE/dP is −19.0 meV per GPa.", "The integral of the spin density's size, which is 0.49 μB per atom, changes by −0.12% when squeezed and by +0.15% when stretched, so d ln m/d ln V is 0.13.", "A slope of under 1 eV in the volume is within the method's error, so even its sign is unsure.", "The remaining notes are on the crystal's structure and ground state.", "Against the structure on which the magnetic orders were first compared, the lowest one's relaxation shifts atoms by up to 0.09 Å.", "The ground state's band edges weren't searched for again with spin–orbit coupling, so its gap with that may be too wide."]}, "run_times": {"this_property": ["r²SCAN relaxation in a fixed cell, 7 runs (36 atoms, 48 k-points, spin-polarised): from 59 s (1 step) to 2.6 min (6 steps) on 16 vCPUs (AMD EPYC), summing to 12 min.", "r²SCAN single point with band energies, 3 runs (36 atoms, 48 k-points, bands at 84 k-points, spin-polarised): 3.9 to 5.2 min each on 16 vCPUs (AMD EPYC), summing to 14 min.", "Together these used 6.8 vCPU-hours."]}}